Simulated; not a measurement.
{"formula": "Ni8ZnSn2", "space_group": "Immm", "property": "Bader charges", "method": {"name": "r²SCAN, with Bader's analysis of the density", "program": "our DFT code", "known_error": "In our tests on over 100 crystals, our DFT code's and VASP's mean charges of an element differed by 0.01 e in the median, and by about 0.3 e at most, in perchlorates, where our DFT code's match a calculation with all the electrons."}, "notes": ["Sites are numbered by element in the order of the structure's list, and are given only where an element's atoms differ by 0.05 e or more.", "A Bader charge is not an oxidation state: in a salt it's usually smaller, and in an alloy it also counts how the atoms share the space.", "Our own script averages the atoms' charges, and gives any maximum of the density on a bond between two like atoms of a non-metal or metalloid to those atoms.", "Electrons between the atoms, as in an electride, count as an atom's unless the density has a maximum there.", "The values leave out spin–orbit coupling."], "caution": "The crystal's structure or ground state is in some doubt; see the notes after the results.", "structure": {"cell": {"a": 3.609, "b": 7.26, "c": 10.712}, "sites": [["Ni", "4g", 0, 0.2262, 0], ["Ni", "4i", 0, 0, 0.1704], ["Ni", "8l", 0, 0.2596, 0.334], ["Zn", "2b", 0, 0.5, 0.5], ["Sn", "4j", 0.5, 0, 0.3511]], "relaxed_in": "r²SCAN", "starting_structure": "a calculated one from the Alexandria database"}, "values": {"mean_charges_e": {"Ni": -0.16, "Zn": 0.27, "Sn": 0.51}, "charges_of_unlike_sites_e": {"Ni1": -0.2, "Ni2": -0.13, "Ni3": -0.16}, "mean_basin_volumes_Å3": {"Ni": 12.0, "Zn": 10.6, "Sn": 17.0}}, "ground_state": {"method": "r²SCAN", "program": "our DFT code", "energy_above_hull_meV_per_atom": 70, "magnetic_order": "ferromagnetic"}, "notes_on_the_results": {"notes": ["The remaining notes are on the crystal's structure and ground state.", "DFT often gives a metal weak moments that the real one lacks, so this one's may not be real."]}, "run_times": {"this_property": ["Our DFT code, r²SCAN single point with Bader charges (11 atoms, 720 k-points, spin-polarised): 58 s on 16 vCPUs (AMD EPYC)."]}}